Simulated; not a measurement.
{"formula": "Ca2AsP", "space_group": "P-6m2", "property": "refractive index and optical absorption", "method": {"name": "r²SCAN+rVV10 by independent particles, moved to HSE06's gap, without excitons, local fields, phonons or spin–orbit coupling", "program": "dft", "known_error": "In our tests on 54 crystals with direct gaps over 1.2 eV, it missed the refractive index measured below the gap by 3% on average, while Abbe numbers were about a quarter too high, and absorption near the edge was often only half the measured."}, "caution": "Some of these results are doubtful; see the notes after them.", "structure": {"cell": {"a": 4.504, "c": 11.401}, "sites": [["Ca", "1a", 0, 0, 0], ["Ca", "1b", 0, 0, 0.5], ["Ca", "2h", "1/3", "2/3", 0.2439], ["As", "2i", "2/3", "1/3", 0.386], ["P", "2i", "2/3", "1/3", 0.1031]], "relaxed_in": "r²SCAN+rVV10", "starting_structure": "a calculated one from the Alexandria database"}, "values": {"refractive_index_at_long_wavelengths": 2.92, "electronic_permittivity": 8.56, "refractive_index_at_589_nm": 3.68, "refractive_index_at_589_nm_by_polarisation": {"across c": 2.79, "along c": 5.0}, "birefringence_at_long_wavelengths": 1.073, "birefringence_at_589_nm": 2.21, "abbe_number": null, "onset_of_direct_absorption_at_1_per_μm_eV": 2.17, "onset_above_band_gap_eV": 1.59, "onset_of_direct_absorption_at_10_per_μm_eV": 2.44, "direct_absorption_at_589_nm_per_μm": 0.73, "efficiency_of_an_ideal_solar_cell_0.5_μm_thick_by_direct_absorption_percent": 4.0}, "ground_state": {"method": "r²SCAN+rVV10", "program": "dft", "energy_above_hull_meV_per_atom": 34, "magnetic_order": "none"}, "notes_on_the_results": {"notes": ["Every transition is moved up by 0.36 eV, which makes the least direct gap 0.58 eV, as in HSE06. That is also its band gap.", "The transition across r²SCAN+rVV10's least direct gap, at Γ, is forbidden or nearly so: its Kane energy 2|p|²/m is under 0.01 eV. The first transition at that point whose mean Kane energy is 1 eV or more lies 1.87 eV higher.", "Direct absorption that is under 1 per μm, but can still matter in a thick piece, begins at the least direct gap of 0.58 eV.", "Some polarisation reaches 1 per μm at 2.08 eV, and at 2.26 eV all of them do, a spread of 0.17 eV. By axis, it is first reached at 2.08 eV across c and 2.26 eV along c.", "Up to 8 eV, the mean ε₂, smoothed by 0.1 eV, has peaks of 22 at 2.8 eV, 10 at 4.7 eV and 9.7 at 5.8 eV.", "Light of 589 nm lies above the direct gap, so the index there is the real part of a complex one, which we haven't tested and which can change fast with the wavelength. The mean index rises by 1.5050 from 656 to 486 nm, for an Abbe number of 1.8, which doesn't count, since the crystal absorbs at or near those wavelengths.", "Sunlight (AM1.5G) offers 63.2 mA/cm² above the band gap of 0.58 eV, of which a film 500 nm thick on a mirror, with no reflection at its front, absorbs 15.6. With only the radiative loss of a perfect absorber with that gap, a film's efficiency would be 4.0%. That is as uncertain as the absorption near the edge.", "The shift exceeds the gap that it corrects, so the strength of the absorption near the edge is uncertain. Local fields, which are strong in a molecule or a molecular ion, would lower the index most along its bonds, and can halve the birefringence.", "Spin–orbit coupling, which is left out, narrows the least direct gap by 0.06 eV, and may move the onsets by as much.", "The onsets share the error of HSE06's gap. In our tests on 27 semiconductors to which it gave under 1 eV, HSE06 missed the measured gap by 0.2 eV on average.", "The remaining notes are on the crystal's structure and ground state.", "Another structure of this formula, one from Alexandria in space group P-6m2 too but with its atoms arranged differently, lies 17 meV per atom below the crystal.", "In r²SCAN+rVV10, a gap as narrow as this crystal's is often half the real one, or less."]}, "run_times": {"this_property": ["HSE06 single point with band energies, 2 runs (8 atoms, 108 k-points): 20 s (bands at 1 k-point) and 20 s (bands at 3 k-points) on 16 vCPUs.", "r²SCAN+rVV10 single point with independent-particle optics (8 atoms, 192 k-points, 97 bands, k·p interpolation between the k-points): 88 s on 4 vCPUs (Intel Xeon).", "r²SCAN+rVV10 single point with independent-particle optics (8 atoms, 192 k-points, 1 k-point for the optics, 31 empty bands): 37 s on 4 vCPUs (Intel Xeon).", "Together these used 19 vCPU-minutes."]}}